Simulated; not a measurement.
{"material": "I4₁md NbP(001) on P2₁/c Pt₅Se₄(001)", "family": "joints between two conductors", "design": {"substrate": "Pt5Se4", "film": "NbP", "fit": 1}, "method": "One abrupt interface between two stoichiometric slabs in vacuum, at 0 K, with the film strained to the substrate. Indices are on the axes of each space group's standard setting. Each crystal was relaxed beforehand in r²SCAN+rVV10 in VASP. The learned potential PET-MAD ranked its faces and endings, and with D3 chose the arrangement, and but for magnetic metals and some other magnets set the film's thinning and inner displacements and each slab's far face, which DFT holds as they are. On earlier builds of our DFT code (PAW, 480 eV, dipole correction), r²SCAN+rVV10 first relaxed up to 6 Å on each side of the interface, and the same atoms of each slab alone, for up to three pairs of endings. The reported pair is the one that then had the highest work of separation less the cost of its two cuts, which is the potential's less what the bare slabs gain in DFT. The (001) of NbP is cut with its metal outermost. Wherever its bare slab's outer plane isn't yet wholly of P, the method starts that slab again with its outer bilayer slid and turned over, so that each Nb lies over an atom of P in the next bilayer, and each P over one of Nb. The film is then joined to the substrate again. PET-MAD, with D3, tries 48 placings of the two relaxed slabs as rigid bodies, and r²SCAN+rVV10 relaxes the best. That cell ends 0.25 J/m² above the first, so the first is reported. In the reported joined cell, NbP's outer plane is still wholly of Nb. The other bare slab is the search's own, and may not be its lowest.", "check_against_measurements": {"summary": "The works were compared with published values for 30 pairs. The 6 pairs of solid elements, whose values rest on estimated surface energies, were 0.27 J/m² off (root mean square), but the 24 of a metal on a carbide, nitride or boride, mostly measured as liquid drops and then raised by 28% (the median by which the solid metals' calculated surface energies exceed their liquids' measured surface tensions), were 1.3 J/m² too high on average, and their differences hardly beat predicting none (1.15 against 1.26 J/m²). The work functions of 41 faces, nearly all of elements, were 0.31 eV off, and 0.11 eV too low on average. Works between other compounds, and the distance, are unchecked. About a fifth of the library was added after this comparison: most of its magnets, ordered alloys and semimetals, every crystal of over 24 atoms, and those with Pr, Nd or a noble gas.", "properties": {"work of separation": {"bar": "missed, with an error in a change of 1.18 J/m², against a bar of 0.45 and 1.44 for predicting no change", "least_change_taken_as_resolved": "1.45 J/m²"}, "contact potential": {"bar": "missed, with an error in a change of 0.41 eV, against a bar of 0.30 and 0.82 for predicting no change", "least_change_taken_as_resolved": "0.45 eV"}}}, "warnings": ["Nothing tests how far the two crystals would react in time, or whether this interface could be grown. Other faces, endings or oxygen contents can give very different values."], "caution": "Some of these results are doubtful; see the notes after them.", "substrate": {"formula": "Pt5Se4", "space_group": "P2_1/c", "lattice_lengths_A": [6.603, 4.636, 11.174], "face": "(001)", "cells_in_the_ending": 1, "outer_planes_before_relaxing": "Pt, Se₂ at 0.3 Å, Pt₃ at 1.9 Å", "on_the_relaxed_bare_face": "each element's outermost atom lies at a depth of 0.0 Å for Pt and 0.0 Å for Se", "bare_work_function_eV": 5.36}, "film": {"formula": "NbP", "space_group": "I4_1md", "lattice_lengths_A": [3.334, 3.334, 11.399], "face": "(001)", "cells_in_the_ending": 1, "outer_planes_before_relaxing": "Nb, P at 0.9 Å, Nb at 2.8 Å", "on_the_relaxed_bare_face": "each element's outermost atom lies at a depth of 0.0 Å for P and 0.8 Å for Nb", "note": "The lattice lengths are the unstrained crystal's, and the bare levels the strained film's.", "bare_work_function_eV": 4.61}, "fit": "8 cells of NbP(001) on 3 of Pt₅Se₄(001), with [010] along [100], in 91.8 Å² and 161 atoms; the film is strained by +4.3% and −1.0% in the plane and −1.4% along its normal", "values": {"work_of_separation_J_per_m2": 1.43, "shortest_distance_across_A": 2.51, "contact_potential_eV": -0.75}, "standard_errors": {}, "definitions": {"work_of_separation_J_per_m2": "The energy to part the interface into two relaxed slabs, with the film still strained.", "shortest_distance_across_A": "The shortest distance between an atom of the substrate and one of the film.", "contact_potential_eV": "The film's work function less the substrate's, on the bare faces that join."}, "search": ["the learned potential PET-MAD, with D3's dispersion, relaxed 32 placings, and has a work of separation of 3.07 J/m² for this one, against its own bare slabs", "Pt₅Se₄ ends, before relaxing and in one cell of its face, in Pt, Se₂ at 0.3 Å, Pt₃ at 1.9 Å", "NbP ends, before relaxing and in one cell of its face, in Nb, P at 0.9 Å, Nb at 2.8 Å"], "other_endings": [], "bonding": "shortest distance across 2.51 Å (Nb–Se, the film's atom first); contacts within 1.17 times their covalent radii and 0.7 Å of both atoms' shortest: Nb–Se 8.7 per nm² at 2.51–3.12 Å, Nb–Pt 6.5 per nm² at 2.69–2.91 Å", "structure": {"cell_A": [[0.0, 6.603, 0.0], [-13.909, 0.0, 0.0], [0.0, 0.0, 43.2]], "symbols": "Pt Se Se Pt Pt Pt Se Se Pt Pt Se Se Pt Pt Pt Se Se Pt Pt Se Se Pt Pt Pt Se Se Pt Pt Se Se Pt Pt Pt Se Se Pt Pt Se Se Pt Pt Pt Se Se Pt Pt Se Se Pt Pt Pt Se Se Pt Pt Se Se Pt Pt Pt Se Se Pt Pt Se Se Pt Pt Pt Se Se Pt Pt Se Se Pt Pt Pt Se Se Pt P Nb P Nb P Nb P Nb P Nb P Nb P Nb P Nb P Nb P Nb P Nb P Nb P Nb P Nb P Nb P Nb P Nb P Nb P Nb P Nb P Nb P Nb P Nb P Nb P Nb P Nb P Nb P Nb P Nb P Nb P Nb P Nb P Nb P Nb P Nb P Nb P Nb P Nb P Nb P Nb", "substrate_atoms": 81, "positions_from_the_learned_potential_A": [[-8.51, 4.37, 7.32], [-7.11, 6.33, 7.32], [-5.28, 2.39, 7.42], [-5.47, 5.49, 9.0], [-6.91, 3.25, 9.04], [-8.5, 1.09, 8.97], [-8.66, 4.18, 10.55], [-6.81, 0.22, 10.55], [-5.39, 2.18, 10.88], [-7.71, 5.49, 12.57], [-9.1, 0.87, 12.88], [-6.33, 3.5, 12.94], [-6.18, 6.58, 14.44], [-9.27, 4.4, 14.46], [-7.73, 2.21, 14.48], [-7.58, 5.29, 15.98], [-4.81, 1.32, 16.04], [-6.2, 3.31, 16.36], [-8.52, 6.6, 17.99], [-7.12, 1.97, 18.31], [-5.21, 4.59, 18.39], [-5.41, 1.11, 19.87], [-6.92, 5.51, 19.84], [-8.46, 3.37, 19.89], [-8.53, 6.45, 21.38], [-6.82, 2.52, 21.48], [-5.45, 4.5, 21.93], [-3.87, 4.37, 7.32], [-2.48, 6.33, 7.32], [-0.64, 2.39, 7.42], [-0.83, 5.49, 9.0], [-2.27, 3.25, 9.04], [-3.86, 1.09, 8.97], [-4.02, 4.18, 10.55], [-2.17, 0.22, 10.55], [-0.75, 2.18, 10.88], [-3.07, 5.49, 12.57], [-4.46, 0.87, 12.88], [-1.69, 3.5, 12.94], [-1.54, 6.58, 14.44], [-4.64, 4.4, 14.46], [-3.1, 2.21, 14.48], [-2.94, 5.29, 15.98], [-0.18, 1.32, 16.04], [-1.56, 3.31, 16.36], [-3.88, 0.02, 18.0], [-2.48, 1.99, 18.42], [-0.61, 4.61, 18.41], [-0.75, 1.11, 19.97], [-2.32, 5.55, 19.87], [-3.85, 3.37, 20.01], [-4.01, 6.44, 21.4], [-2.19, 2.54, 21.7], [-0.7, 4.48, 21.72], [-13.15, 4.37, 7.32], [-11.75, 6.33, 7.32], [-9.91, 2.39, 7.42], [-10.1, 5.49, 9.0], [-11.54, 3.25, 9.04], [-13.14, 1.09, 8.97], [-13.3, 4.18, 10.55], [-11.44, 0.22, 10.55], [-10.03, 2.18, 10.88], [-12.35, 5.49, 12.57], [-13.73, 0.87, 12.88], [-10.97, 3.5, 12.94], [-10.81, 6.58, 14.44], [0.0, 4.4, 14.46], [-12.37, 2.21, 14.48], [-12.22, 5.29, 15.98], [-9.45, 1.32, 16.04], [-10.84, 3.31, 16.36], [-13.13, 6.58, 18.06], [-11.73, 1.94, 18.33], [-9.91, 4.63, 18.4], [-10.01, 1.12, 19.88], [-11.55, 5.52, 19.96], [-13.07, 3.32, 19.9], [-13.18, 6.45, 21.57], [-11.32, 2.53, 21.49], [-9.88, 4.49, 21.93], [-2.44, 1.23, 35.88], [-0.7, 2.88, 35.02], [-2.44, 6.19, 33.11], [-0.7, 1.23, 32.17], [-4.18, 6.19, 30.28], [-2.45, 1.24, 29.35], [-4.19, 1.23, 27.48], [-2.45, 2.88, 26.57], [-2.44, 1.19, 24.67], [-0.75, 2.92, 23.9], [-12.87, 1.23, 35.88], [-11.13, 2.88, 35.02], [-12.87, 6.19, 33.11], [-11.13, 1.23, 32.17], [-0.71, 6.19, 30.28], [-12.88, 1.24, 29.35], [-0.71, 1.23, 27.49], [-12.88, 2.89, 26.58], [-12.91, 1.26, 24.66], [-11.14, 2.89, 23.95], [-9.39, 1.23, 35.88], [-7.65, 2.88, 35.02], [-9.39, 6.19, 33.11], [-7.65, 1.23, 32.17], [-11.14, 6.19, 30.28], [-9.4, 1.24, 29.35], [-11.14, 1.24, 27.48], [-9.4, 2.87, 26.56], [-9.38, 1.21, 24.6], [-7.63, 2.97, 23.83], [-5.91, 1.23, 35.88], [-4.17, 2.88, 35.02], [-5.92, 6.19, 33.11], [-4.18, 1.23, 32.17], [-7.66, 6.19, 30.28], [-5.92, 1.24, 29.35], [-7.66, 1.24, 27.48], [-5.93, 2.87, 26.56], [-5.95, 1.24, 24.61], [-4.15, 2.88, 23.82], [-2.44, 4.53, 35.88], [-0.7, 6.18, 35.02], [-2.44, 2.88, 33.11], [-0.7, 4.54, 32.17], [-4.18, 2.89, 30.28], [-2.45, 4.54, 29.35], [-4.2, 4.53, 27.49], [-2.45, 6.18, 26.59], [-2.47, 4.54, 24.69], [-0.68, 6.15, 23.86], [-12.87, 4.53, 35.88], [-11.13, 6.18, 35.02], [-12.87, 2.88, 33.11], [-11.13, 4.54, 32.17], [-0.71, 2.89, 30.28], [-12.88, 4.54, 29.35], [-0.71, 4.54, 27.49], [-12.88, 6.2, 26.57], [-12.87, 4.55, 24.69], [-11.18, 6.19, 23.81], [-9.39, 4.53, 35.88], [-7.65, 6.18, 35.02], [-9.39, 2.88, 33.11], [-7.65, 4.54, 32.17], [-11.14, 2.89, 30.28], [-9.4, 4.54, 29.35], [-11.13, 4.54, 27.48], [-9.39, 6.2, 26.56], [-9.44, 4.56, 24.68], [-7.7, 6.1, 23.79], [-5.91, 4.53, 35.88], [-4.17, 6.18, 35.02], [-5.92, 2.88, 33.11], [-4.18, 4.54, 32.17], [-7.66, 2.89, 30.28], [-5.92, 4.54, 29.35], [-7.66, 4.54, 27.47], [-5.93, 6.2, 26.57], [-5.9, 4.53, 24.69], [-4.21, 6.18, 23.92]], "relaxed_positions_A": [[-8.51, 4.37, 7.32], [-7.11, 6.33, 7.32], [-5.28, 2.39, 7.42], [-5.47, 5.49, 9.0], [-6.91, 3.25, 9.04], [-8.5, 1.09, 8.97], [-8.66, 4.18, 10.55], [-6.81, 0.22, 10.55], [-5.39, 2.18, 10.88], [-7.71, 5.49, 12.57], [-9.1, 0.87, 12.88], [-6.33, 3.5, 12.94], [-6.18, 6.58, 14.44], [-9.27, 4.4, 14.46], [-7.73, 2.21, 14.48], [-7.58, 5.29, 15.98], [-4.81, 1.32, 16.04], [-6.2, 3.31, 16.36], [-8.52, 6.61, 18.0], [-7.14, 2.0, 18.31], [-5.22, 4.61, 18.36], [-5.43, 1.11, 19.87], [-6.92, 5.5, 19.83], [-8.48, 3.39, 19.9], [-8.52, 6.4, 21.39], [-6.83, 2.52, 21.49], [-5.45, 4.49, 21.93], [-3.87, 4.37, 7.32], [-2.48, 6.33, 7.32], [-0.64, 2.39, 7.42], [-0.83, 5.49, 9.0], [-2.27, 3.25, 9.04], [-3.86, 1.09, 8.97], [-4.02, 4.18, 10.55], [-2.17, 0.22, 10.55], [-0.75, 2.18, 10.88], [-3.07, 5.49, 12.57], [-4.46, 0.87, 12.88], [-1.69, 3.5, 12.94], [-1.54, 6.58, 14.44], [-4.64, 4.4, 14.46], [-3.1, 2.21, 14.48], [-2.94, 5.29, 15.98], [-0.18, 1.32, 16.04], [-1.56, 3.31, 16.36], [-3.88, 0.04, 18.01], [-2.5, 2.01, 18.42], [-0.61, 4.62, 18.4], [-0.77, 1.1, 19.94], [-2.34, 5.53, 19.86], [-3.89, 3.38, 20.0], [-4.02, 6.42, 21.4], [-2.2, 2.53, 21.7], [-0.73, 4.46, 21.7], [-13.15, 4.37, 7.32], [-11.75, 6.33, 7.32], [-9.91, 2.39, 7.42], [-10.1, 5.49, 9.0], [-11.54, 3.25, 9.04], [-13.14, 1.09, 8.97], [-13.3, 4.18, 10.55], [-11.44, 0.22, 10.55], [-10.03, 2.18, 10.88], [-12.35, 5.49, 12.57], [-13.73, 0.87, 12.88], [-10.97, 3.5, 12.94], [-10.81, 6.58, 14.44], [0.0, 4.4, 14.46], [-12.37, 2.21, 14.48], [-12.22, 5.29, 15.98], [-9.45, 1.32, 16.04], [-10.84, 3.31, 16.36], [-13.13, 6.59, 18.06], [-11.73, 1.96, 18.35], [-9.92, 4.65, 18.39], [-10.01, 1.11, 19.9], [-11.53, 5.51, 19.97], [-13.07, 3.33, 19.89], [-13.22, 6.43, 21.54], [-11.33, 2.51, 21.51], [-9.9, 4.46, 21.94], [-2.44, 1.23, 35.98], [-0.7, 2.89, 35.13], [-2.44, 6.19, 33.21], [-0.7, 1.24, 32.28], [-4.19, 6.19, 30.38], [-2.45, 1.24, 29.46], [-4.19, 1.24, 27.58], [-2.45, 2.88, 26.65], [-2.42, 1.2, 24.74], [-0.72, 2.91, 23.9], [-12.87, 1.23, 35.98], [-11.13, 2.89, 35.13], [-12.87, 6.19, 33.21], [-11.13, 1.24, 32.28], [-0.71, 6.19, 30.38], [-12.88, 1.24, 29.46], [-0.71, 1.24, 27.59], [-12.89, 2.89, 26.66], [-12.9, 1.25, 24.72], [-11.16, 2.92, 23.98], [-9.39, 1.23, 35.98], [-7.65, 2.89, 35.13], [-9.4, 6.19, 33.21], [-7.66, 1.24, 32.28], [-11.14, 6.19, 30.38], [-9.4, 1.24, 29.46], [-11.14, 1.24, 27.58], [-9.39, 2.88, 26.65], [-9.38, 1.24, 24.68], [-7.64, 3.02, 23.86], [-5.92, 1.23, 35.98], [-4.18, 2.89, 35.13], [-5.92, 6.19, 33.21], [-4.18, 1.24, 32.28], [-7.66, 6.19, 30.38], [-5.93, 1.24, 29.46], [-7.66, 1.24, 27.58], [-5.93, 2.88, 26.64], [-5.94, 1.23, 24.69], [-4.15, 2.89, 23.84], [-2.44, 4.54, 35.98], [-0.7, 6.19, 35.13], [-2.44, 2.89, 33.21], [-0.7, 4.54, 32.28], [-4.19, 2.89, 30.38], [-2.45, 4.54, 29.46], [-4.2, 4.53, 27.59], [-2.45, 6.19, 26.66], [-2.45, 4.54, 24.76], [-0.69, 6.16, 23.86], [-12.87, 4.54, 35.98], [-11.13, 6.19, 35.13], [-12.87, 2.89, 33.21], [-11.13, 4.54, 32.28], [-0.71, 2.89, 30.38], [-12.88, 4.54, 29.46], [-0.71, 4.54, 27.59], [-12.88, 6.19, 26.66], [-12.88, 4.56, 24.77], [-11.14, 6.17, 23.84], [-9.39, 4.54, 35.98], [-7.65, 6.19, 35.13], [-9.4, 2.89, 33.21], [-7.66, 4.54, 32.28], [-11.14, 2.89, 30.38], [-9.4, 4.54, 29.46], [-11.13, 4.54, 27.59], [-9.4, 6.21, 26.64], [-9.43, 4.56, 24.78], [-7.68, 6.07, 23.83], [-5.92, 4.54, 35.98], [-4.18, 6.19, 35.13], [-5.92, 2.89, 33.21], [-4.18, 4.54, 32.28], [-7.66, 2.89, 30.38], [-5.93, 4.54, 29.46], [-7.66, 4.54, 27.58], [-5.93, 6.2, 26.65], [-5.89, 4.54, 24.77], [-4.18, 6.17, 23.93]], "largest_force_eV_per_A": 0.039}, "notes_on_the_results": {"warnings": ["Alone, the slab of NbP has rearranged, moving an atom of Nb by 2.0 Å. Its bare levels are that slab's, and the work is measured against it.", "The new slab is one more start, and not a search of the face's reconstructions, and the second joined cell is one more placing. A lower joined cell would have a higher work, and could have another line-up and dipole. The comparison with measurements had each search's own bare slabs and joined cell, so it doesn't test a work that is found this way."]}, "run_times": ["structure search with the learned potential PET-MAD and D3 (161 atoms): 206 s on 16 vCPUs (Intel Xeon).", "r²SCAN+rVV10 relaxation of a slab in our DFT code, 3 runs (80 to 161 atoms): 95 to 953 s each on 16 vCPUs (AMD EPYC, Intel Xeon).", "r²SCAN+rVV10 single point of a slab in our DFT code, 3 runs (80 to 161 atoms): 45 to 1,173 s each on 16 vCPUs (Intel Xeon).", "r²SCAN+rVV10 single point of a slab in our DFT code, 2 runs (161 atoms): 150 to 195 s each on 32 vCPUs (AMD EPYC).", "r²SCAN+rVV10 single point of a slab in our DFT code, 3 runs (80 to 81 atoms): 33 to 134 s each on 16 vCPUs (AMD EPYC, Intel Xeon).", "r²SCAN+rVV10 relaxation of a slab in our DFT code (80 atoms): 135 s on 16 vCPUs (AMD EPYC).", "search of a film's placings with the learned potential PET-MAD and D3 (161 atoms): 67 s on 16 vCPUs (Intel Xeon).", "r²SCAN+rVV10 relaxation of a slab in our DFT code (161 atoms): 402 s on 32 vCPUs (AMD EPYC)."]}